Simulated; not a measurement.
{"formula": "Ca2RuO4", "space_group": "Pbca", "property": "vacancy", "of": {"defect": "Ca vacancy", "charge": 0}, "method": {"name": "r²SCAN supercell, relaxed in a fixed cell", "program": "dft", "known_error": "In 25 pure metals the vacancy's energy was 0.3 eV from the measured one on average and up to 1.1 eV off, and five vacancies other than O's in compounds with a gap were 0.2 to 1.1 eV too low; no alloy or metallic compound was checked, and of magnetic compounds only two oxides, whose O vacancies were 0.3 and 0.9 eV too high."}, "notes": ["It is in an antiferromagnetic supercell of 112 atoms that repeats every 11.5 Å.", "In the compound the chemical potential of Ca is at most its element's, and wherever it is lower, the vacancy costs less by as much.", "Only the neutral defect was calculated, though in a crystal with a gap a charged one may cost less.", "The remaining notes are on the crystal's structure and ground state.", "r²SCAN can choose the wrong magnetic order, or give one to a crystal that really has none."], "caution": "Some of these results are doubtful; see the notes after them.", "structure": {"cell": {"a": 5.355, "b": 5.73, "c": 11.631}, "sites": [["Ca", "8c", -0.0004, 0.0677, 0.3532], ["Ru", "4a", 0, 0, 0], ["O", "8c", 0.0754, 0.0247, 0.8357], ["O", "8c", 0.1897, 0.1965, 0.5295]], "relaxed_in": "r²SCAN", "starting_structure": "a measured one from the Crystallography Open Database"}, "values": {"formation_energy_with_its_atom_put_in_its_element_eV": 6.12, "the_same_with_no_atom_moved_eV": 7.23, "element_as": "fcc Ca (space group Fm-3m)", "change_of_net_moment_muB": null}, "ground_state": {"method": "r²SCAN", "program": "dft", "energy_above_hull_meV_per_atom": 21, "magnetic_order": "antiferromagnetic"}, "notes_on_the_results": {"notes": ["Relaxing moves the nearest atoms: 6 O by up to 0.26 Å outwards.", "It has a net moment of 0.48 μB. This cell's electrons don't divide between the spins in whole numbers, as a lone defect's would, so its moment is unsure. The crystal's gap in r²SCAN is 0.56 eV, and the vacancy leaves 2.0 empty states in it, about 0.1 eV above the valence band. Further empty levels lie down to about 0.1 eV under the conduction band.", "Many real oxides, nitrides and halides trap a hole on one or two anions beside a cation's vacancy, and a functional without exact exchange tends to spread it. So such a vacancy's empty levels may lie much deeper in the gap, and nothing here shows that it is a shallow acceptor.", "A learned potential (PET-OMat) gave DFT its first guess, and found no other low minimum by pushing the atoms around this vacancy. Four further starting structures for DFT had a new bond between two of the vacancy's anions. Those gave no clearly lower form.", "The remaining notes are on the crystal's structure and ground state.", "Without a U, the gap in r²SCAN of a compound with moments on an open d shell can be several times too narrow.", "The ground state leaves out spin–orbit coupling, which is strong on Ru, and can change or remove the moments, and with them the order and any gap."]}, "run_times": {"this_property": ["The learned potential PET-OMat, relaxations of a supercell with a vacancy (111 atoms, 1 defect position): 1.7 min on 16 vCPUs (AMD EPYC).", "r²SCAN relaxation in a fixed cell, 6 runs (8 k-points, spin-polarised): from 2.8 min (112 atoms, 5 steps) to 10 min (111 atoms, 22 steps) on 16 vCPUs (AMD EPYC), summing to 42 min.", "r²SCAN single point, 9 runs (spin-polarised): from 15 s (28 atoms, 32 k-points) to 8.0 min (111 atoms, 36 k-points) on 16 vCPUs, summing to 25 min.", "Together these used 18 vCPU-hours.", "Its runs, timed or not, include those on the perfect crystal, but not any shared ones behind its element's energy."]}}